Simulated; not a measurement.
{"formula": "Ba3Zr2S7", "space_group": "P4_2/mnm", "property": "the band gap in LAK, TASK, mTASK or HLE17, semilocal stand-ins for a hybrid", "method": {"name": "a meta-GGA made for gaps, starting from the crystal as relaxed in r²SCAN+rVV10", "program": "VASP 6.6.1", "settings": {"functional": "mTASK"}, "run_in": "mTASK", "in_general": "Each meta-GGA is self-consistent on the ground state's structure and magnetic order, without spin–orbit coupling. Against measured gaps, our mean signed errors for s–p semiconductors and for insulators over 4.5 eV were: TASK +0.1 and −0.5 eV, mTASK +0.4 and +0.5, LAK −0.2 and −2.4, HLE17 −0.3 and −1.7, and r²SCAN −0.6 and −2.5. All were low for oxides with empty d shells, and TASK averaged −0.7 in oxides and fluorides. VASP gives the levels, and our own scripts find the band edges. Any check in GPAW calls Libxc through a wrapper of our own for LAK and HLE17, and makes some of its PAW files afresh."}, "structure": {"cell": {"a": 7.094, "c": 25.373}, "sites": [["Ba", "4f", 0.2455, 0.2455, 0], ["Ba", "8j", 0.2624, 0.2624, 0.1813], ["Zr", "8j", 0.2506, 0.2506, 0.4002], ["S", "4e", 0, 0, 0.1111], ["S", "4e", 0, 0, 0.4176], ["S", "4g", 0.2087, 0.7913, 0], ["S", "8h", 0, 0.5, 0.0956], ["S", "8j", 0.2174, 0.2174, 0.3019]], "relaxed_in": "r²SCAN+rVV10", "starting_structure": "a measured one from the Crystallography Open Database"}, "values": {"band_gap_in_mTASK_in_eV": 1.69, "excess_of_the_least_direct_gap_over_the_band_gap_in_mTASK_in_eV": 0.08}, "notes_on_the_results": {"notes": ["Band gap in mTASK, by VASP, on the structure that r²SCAN+rVV10 gave: 1.69 eV, indirect, from M to Γ. The least direct gap is 1.77 eV, at Γ.", "Band gap in r²SCAN+rVV10 itself, by our DFT code in the ground state: 1.09 eV, indirect, from M to Γ."]}, "run_times": {"this_calculation": ["VASP, mTASK ground state and band-edge search (48 atoms, 16 k-points): 1.7 h on 16 vCPUs (AMD EPYC)."]}}